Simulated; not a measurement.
{"formula": "YPd2Bi", "space_group": "Fm-3m", "property": "Seebeck coefficient against doping and temperature", "of": {"carriers": "holes"}, "method": {"name": "Boltzmann equation at a constant relaxation time, on r²SCAN's bands with spin–orbit coupling", "program": "The DFT code and BoltzTraP2 26.3.1", "known_error": "In our tests on six undoped semimetals at 300 K, it had the wrong sign in four, and missed the measured coefficients by 9 to 177 μV/K. In later tests with the DFT code on ScAs and WSi₂, whose bands overlap by over 1 eV, it had the right signs, and missed their small coefficients by up to 7 μV/K. Our only test on a doped crystal whose bands overlap by over 0.1 eV in r²SCAN was Cu₃SbSe₄, which is really a semiconductor, and there it missed measured coefficients by up to 340 μV/K."}, "notes": ["Each mass is that of one parabolic band with as many holes and the same conductivity or Seebeck coefficient. Those are of the holes alone, and count the undoped crystal's own among them.", "While one sign of carrier conducts, the coefficient depends on how the relaxation time changes with energy, and not on its length. The second set of values has scattering in proportion to the density of states, which in doped crystals missed measurements by more, nearly always falling short, and sometimes had the wrong sign. Among undoped semimetals it had the measured sign in CoSi, NbP, NbAs, TaAs and ScAs, but on r²SCAN's bands not in Fe₂VAl.", "Doping only moves the Fermi level in the static crystal's bands, which is crude at 10²¹ per cm³. Phonon drag and polarons are left out, and whether the crystal can be so doped or so heated isn't calculated."], "caution": "Some of these results are doubtful; see the notes after them.", "structure": {"cell": {"a": 6.893}, "sites": [["Y", "4a", 0, 0, 0], ["Pd", "8c", 0.25, 0.25, 0.25], ["Bi", "4b", 0.5, 0.5, 0.5]], "relaxed_in": "r²SCAN", "starting_structure": "a calculated one from the Materials Project"}, "values": {"net_doping_per_cm3": [1e+18, 1e+19, 1e+20, 1e+21], "seebeck_coefficient_microvolt_per_K": {"300 K": [4, 4, 5, 14], "600 K": [5, 5, 6, 19], "900 K": [2, 2, 4, 18]}, "seebeck_coefficient_with_scattering_by_density_of_states_microvolt_per_K": {"300 K": [-2, -2, -1, 6], "600 K": [-2, -2, -1, 7], "900 K": [-6, -6, -5, 3]}, "conductivity_over_relaxation_time_1e18_per_ohm_m_s": {"300 K": [170, 170, 170, 190], "600 K": [180, 180, 180, 190], "900 K": [190, 190, 190, 200]}, "undoped_seebeck_coefficient_microvolt_per_K": {"300 K": 4, "600 K": 4, "900 K": 2}, "undoped_seebeck_coefficient_with_scattering_by_density_of_states_microvolt_per_K": {"300 K": -2, "600 K": -2, "900 K": -6}, "undoped_conductivity_over_relaxation_time_1e18_per_ohm_m_s": {"300 K": 170, "600 K": 180, "900 K": 190}, "undoped_carriers_of_each_sign_per_cm3": {"300 K": 8.3e+20, "600 K": 9.2e+20, "900 K": 1.1e+21}, "fermi_level_below_the_valence_band_top_eV": {"300 K": [0.35, 0.35, 0.36, 0.43], "600 K": [0.35, 0.35, 0.36, 0.43], "900 K": [0.35, 0.35, 0.35, 0.42]}, "conductivity_mass_in_electron_masses": {"300 K": [0.2, 0.2, 0.21, 0.24], "600 K": [0.22, 0.22, 0.22, 0.25], "900 K": [0.25, 0.25, 0.25, 0.28]}, "seebeck_mass_in_electron_masses": {"300 K": [1.1, 1.1, 1.1, 1.2], "600 K": [1.1, 1.1, 1.1, 1.1], "900 K": [1.1, 1.1, 1.1, 1.1]}, "highest_power_factor_over_relaxation_time_1e10_W_per_m_K2_s": {"300 K": 3.6, "600 K": 6.9, "900 K": 6.4}, "doping_at_that_power_factor_per_cm3": {"300 K": 1e+21, "600 K": 1e+21, "900 K": 1e+21}, "seebeck_coefficient_at_that_power_factor_microvolt_per_K": {"300 K": 14, "600 K": 19, "900 K": 18}, "overlap_of_these_bands_eV": 0.54}, "ground_state": {"method": "r²SCAN", "program": "dft", "energy_above_hull_meV_per_atom": 107, "magnetic_order": "none"}, "notes_on_the_results": {"notes": ["The undoped crystal's own electrons and holes change the coefficient by 10 μV/K or more up to 10²¹ per cm³ at 300 K, up to 10²¹ at 600 K and up to 10²¹ at 900 K, and the second set's often at heavier doping and lower temperature too. Those values hang on the overlap, and on giving electrons and holes the same relaxation time. HSE06 gives these bands no gap.", "The bands have an overlap of 0.54 eV, against an overlap of 0.72 eV without spin–orbit coupling. A narrow gap or an overlap can change much with the method, and these results with it.", "Within 0.3 eV of their top, the valence bands have maxima at a point near k = (0.3, 0.3, 0) (12 valleys) and at Γ (one valley, 0.21 eV lower). Here k is in the reciprocal axes of the conventional cell. Valleys with a barrier of under 15 meV between them count as one.", "BoltzTraP2 interpolated the bands from 618 k-points that symmetry leaves distinct, and misses further points in and around the overlap by about 2 meV.", "If the real crystal has a gap, even HSE06 may leave it too narrow or closed, since the structure was relaxed without one, which can move the bonds that set it.", "The undoped values hang on the overlap, and the coefficient above all on the assumption that electrons and holes have the same relaxation time. At 300, 600 and 900 K the two sets disagree even in its sign, so the bands alone don't settle it.", "The highest power factor is sought among the dopings of 10¹⁷ to 10²¹ per cm³ that give the coefficient the carriers' own sign, and leave the Fermi level within 0.5 eV of the overlap. At 300, 600 and 900 K it is still rising at one of those limits. At 300, 600 and 900 K its coefficient is under 100 μV/K in size, so the carriers' own conduction of heat would leave a poor thermoelectric."]}, "run_times": {"this_property": ["r²SCAN+SOC single point with band energies (4 atoms, 9×9×9 k-mesh, bands at 29 k-points): 15 s on 4 vCPUs (AMD EPYC).", "r²SCAN+SOC single point with band energies, 3 runs (4 atoms, 9×9×9 k-mesh): from 10 s (bands at 128 k-points) to 15 s (bands at 248 k-points) on 16 vCPUs (AMD EPYC), summing to 39 s.", "BoltzTraP2, band interpolation and Boltzmann transport (4 atoms, 5 bands, 618 irreducible k-points): 24 s on 4 vCPUs (Intel Xeon).", "BoltzTraP2, band interpolation and search for valleys (4 atoms, 5 bands, 618 irreducible k-points): 25 s on 4 vCPUs (Intel Xeon).", "Together these used 15 vCPU-minutes."]}}